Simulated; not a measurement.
{"formula": "SrAgSF", "space_group": "P4/nmm", "property": "surface energy and band edges", "of": {"face": "(1 0 1)", "termination": "S, with AgF at 0.72 Å beneath it as cut"}, "method": {"name": "r²SCAN on a slab, with HSE06 for the band edges that are marked so", "program": "dft", "known_error": "In our tests on ten faces, ionisation energies were on average 0.4 eV off in HSE06 and 0.8 in r²SCAN, and up to 1.1 and 1.7 too low (MgO), and seven faces' affinities 0.3 and 0.4 eV off on average, and up to 0.9 and 1.2; the surface energy is untested."}, "notes": ["The band edges are the crystal's own, and leave out the face's states in the gap.", "The cut breaks 9.9 Sr–S (3.19 Å), 4.9 Ag–Ag (2.88 Å), 4.9 Ag–S (2.69 Å) and 4.9 Sr–F (2.48 Å) bonds per nm², for the two new faces together.", "The Ag–Ag pairs were taken for bonds by their distances alone. Here those atoms are at most weakly bonded to each other, so those pairs are better read as contacts.", "The slab is bare and stoichiometric. A learned potential (PET-OMat) chose its cut and starting positions, from which r²SCAN relaxed it, with its middle held. A reconstruction may have been missed.", "The remaining notes are on the crystal's structure and ground state.", "r²SCAN puts Cu's and Ag's filled d levels too high, so such a compound's gap is typically 0.6 to 1.1 eV too narrow, and can close."], "structure": {"origin_choice": 2, "cell": {"a": 4.066, "c": 9.117}, "sites": [["Ag", "2a", 0.75, 0.25, 0], ["Sr", "2c", 0.25, 0.25, 0.345], ["S", "2c", 0.25, 0.25, 0.8067], ["F", "2b", 0.75, 0.25, 0.5]], "relaxed_in": "r²SCAN", "starting_structure": "a calculated one from the Materials Project", "slab": {"atoms": 40, "thickness_A": 18.6, "surface_cell": {"a": 4.07, "b": 9.98, "gamma": 90.0}}}, "values": {"surface_energy_J_per_m2": 0.73, "ionisation_energy_eV": 5.39, "electron_affinity_eV": 3.69, "ionisation_energy_hse06_eV": 5.81, "electron_affinity_hse06_eV": 3.49, "gap_at_face_eV": 1.05, "filled_surface_states_above_valence_top_eV": 0.65, "tensile_surface_stress_averaged_over_directions_N_per_m": 0.2, "outer_atoms_move_out_from_slab_middle_A": {"S": -0.03}}, "ground_state": {"method": "r²SCAN", "program": "dft", "energy_above_hull_meV_per_atom": 0, "magnetic_order": "none"}, "notes_on_the_results": {"notes": ["Another cut of this face gives 0.75 J/m²."]}, "run_times": {"this_property": ["The learned potential PET-OMat, first guess at the structure, which DFT may not use (8 atoms): 11 s on 4 vCPUs (AMD EPYC).", "The learned potential PET-OMat, screening and relaxations of candidate slabs, 3 runs (at most 128 atoms): from 38 s (1 face) to 5.7 min (12 faces) on 16 vCPUs (AMD EPYC), summing to 7.5 min.", "r²SCAN relaxation in a fixed cell, 8 runs (cell with vacuum): from 14 s (24 atoms, 8 k-points, 5 steps) to 42 s (40 atoms, 8 k-points, 8 steps) on 16 vCPUs (AMD EPYC), summing to 3.5 min.", "r²SCAN single point, 11 runs: from 6 s (8 atoms, 80 k-points) to 52 s (32 atoms, 16 k-points, cell with vacuum) on 4 vCPUs (AMD EPYC), summing to 4.4 min.", "r²SCAN single point, 4 runs (cell with vacuum): from 16 s (40 atoms, 15 k-points) to 29 s (48 atoms, 16 k-points) on 16 vCPUs (AMD EPYC), summing to 84 s.", "r²SCAN single point with band energies, 4 runs (cell with vacuum): from 32 s (40 atoms, 15 k-points, bands at 21 k-points) to 58 s (48 atoms, 16 k-points, bands at 28 k-points) on 16 vCPUs (AMD EPYC), summing to 3.0 min.", "r²SCAN single point with band energies, 2 runs (8 atoms, bands at 1 k-point): 5 s (75 k-points) and 6 s (64 k-points) on 4 vCPUs (AMD EPYC).", "HSE06 single point (8 atoms, 64 k-points): 10 s on 16 vCPUs (AMD EPYC).", "HSE06 single point, 4 runs (cell with vacuum): from 2.9 min (24 atoms, 6 k-points) to 4.2 min (32 atoms, 3 k-points) on 16 vCPUs (AMD EPYC), summing to 14 min.", "Together these used 8.3 vCPU-hours.", "These runs were for 4 cuts of its faces together."]}}